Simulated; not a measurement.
{"material": "amorphous Hf₅₁Al₃₆Zr₁₃ oxide", "nominal_atomic_percent": {"Al": 12.77, "Hf": 18.09, "O": 64.54, "Zr": 4.61}, "how_its_cells_were_made": "The learned potential PET-MAD-S 1.6 cooled 6 melts of about 100 atoms (starting temperature 4000 to 4500 K) at 88 to 99 K/ps, with its pressure corrected to DFT's, to 45% of their starting temperature, and then to 300 K in a few ps. VASP, in r²SCAN+rVV10 without spin, then relaxed each glass's atoms and volume at 0 K. Springs kept the hot anions from pairing. So fast a quench leaves more disorder than a real glass has, and the composition may really crystallise or unmix.", "cell": "Number 6 of 6. One cell's values scatter about the glass's.", "atoms_in_the_cell": {"Al": 12, "Hf": 18, "O": 64, "Zr": 5}, "structure": {"method": "A learned potential's quench, last relaxed in r²SCAN+rVV10 by our DFT code.", "cubic_cell_side_angstrom": 10.687, "positions_angstrom": {"Al": [[0.26, 6.85, 10.59], [2.0, 1.33, 8.97], [10.13, 0.05, 7.63], [0.26, 0.21, 2.45], [2.27, 6.61, 8.25], [3.44, 6.96, 1.35], [10.45, 5.47, 4.7], [9.67, 9.98, 0.22], [7.17, 6.85, 8.79], [10.54, 2.35, 5.2], [0.09, 2.57, 0.55], [0.76, 8.78, 8.71]], "Hf": [[2.22, 3.73, 6.57], [7.37, 9.98, 8.89], [6.27, 7.55, 4.08], [5.32, 4.72, 2.44], [8.69, 0.23, 4.88], [9.44, 7.71, 2.88], [3.47, 9.76, 3.25], [4.01, 9.47, 9.35], [5.23, 1.77, 9.89], [5.59, 5.37, 6.16], [5.26, 5.01, 9.84], [2.24, 4.5, 10.39], [2.42, 0.52, 5.81], [6.17, 8.62, 0.98], [8.61, 4.96, 0.34], [8.0, 3.99, 4.37], [4.18, 8.58, 6.39], [9.01, 7.75, 6.4]], "O": [[1.77, 2.41, 4.86], [10.53, 0.84, 0.84], [5.24, 9.12, 4.76], [1.96, 0.13, 2.65], [1.83, 6.42, 0.62], [5.38, 8.73, 8.03], [6.39, 1.01, 8.33], [6.63, 4.75, 0.84], [1.71, 4.77, 8.21], [6.75, 3.16, 3.14], [0.16, 3.46, 6.65], [1.54, 4.99, 4.94], [4.1, 4.12, 6.1], [7.13, 4.05, 6.23], [4.53, 6.84, 5.15], [6.26, 3.4, 8.99], [3.54, 10.31, 7.2], [9.88, 5.94, 6.39], [3.93, 0.77, 4.4], [0.51, 6.88, 8.73], [8.46, 5.65, 9.09], [9.22, 0.06, 9.24], [7.08, 0.53, 3.93], [8.97, 8.86, 4.73], [7.48, 8.19, 2.58], [1.43, 3.46, 1.51], [3.53, 5.88, 9.25], [8.04, 8.19, 8.13], [8.65, 2.27, 5.53], [0.07, 8.67, 10.36], [0.02, 4.95, 10.22], [7.96, 9.38, 0.16], [2.55, 9.19, 5.07], [2.82, 7.9, 2.77], [0.22, 0.75, 6.14], [9.56, 6.61, 1.14], [9.07, 3.09, 8.53], [8.37, 0.14, 6.93], [10.15, 1.08, 3.75], [9.26, 3.3, 0.99], [3.44, 0.69, 9.77], [8.8, 5.91, 3.9], [10.09, 3.8, 4.14], [4.16, 3.03, 2.83], [0.39, 7.05, 4.03], [5.16, 10.11, 2.2], [7.11, 7.09, 5.9], [4.08, 8.33, 0.35], [5.75, 10.18, 10.2], [5.88, 5.91, 8.05], [4.02, 5.25, 0.87], [3.32, 5.38, 3.25], [1.0, 10.64, 8.6], [5.25, 7.01, 2.28], [6.4, 7.06, 10.33], [10.05, 9.42, 2.09], [2.65, 7.0, 6.58], [1.17, 2.63, 9.81], [6.28, 5.37, 4.13], [2.48, 8.35, 8.72], [2.52, 1.95, 7.38], [10.4, 8.97, 7.26], [3.9, 3.35, 9.94], [5.85, 1.82, 1.01]], "Zr": [[10.24, 4.74, 8.15], [2.44, 6.83, 4.49], [7.6, 2.45, 7.51], [5.58, 1.38, 2.93], [2.33, 3.63, 3.27]]}}, "density": {"method": "The volume that VASP's r²SCAN+rVV10 gave after the learned potential's quench.", "known_error": "It was 4% from the measured density (root mean square) in 45 oxide glasses and dense films.", "g_per_cm3": 6.83}, "thermal_conductivity": {"method": "Calculated by the harmonic theory of Allen and Feldman, in r²SCAN+rVV10 without spin, by our plane-wave PAW DFT code. That relaxed the cell's atoms again at its volume, to 0.003 eV/Å, and found its force constants by perturbation theory, at 500 eV and Γ. They were interpolated to 4×4×4 wavevectors, with the long-ranged forces of the Born charges. A mode's diffusivity sums its couplings to the others by the heat flux, and we gave that sum's delta function a Gaussian's standard deviation of 1.3 meV, which is four spacings of the lower half of the modes. The modes have Bose–Einstein statistics, and the structure is frozen at every temperature. Anharmonicity, the long free paths of sound waves, any electrons' heat and a film's interfaces are left out.", "known_error": "It usually reads low, and it failed its check on films. For about 55 bulk oxide glasses at room temperature, it gave a median 0.8 of the measured value, and 0.65 to 1.1 for eight in ten. About a quarter of those were measured as diffusivities, which we multiplied by our own heat capacities. For 19 oxide and nitride films the median was 0.8 too, but that range was 0.5 to 1.6, and it predicted the changes between one laboratory's films no better than assuming none. In–Zn and In–Ga–Zn oxides read 0.45 to 0.75, and no oxide of Hf or Zr could be checked. Other temperatures are nearly unchecked, and the cold values can be much lower still, as Si₃N₄'s was at 100 K.", "at_300_k_w_per_m_k": 0.814, "along_x_y_and_z_at_300_k_w_per_m_k": [0.783, 0.868, 0.791], "by_temperature_w_per_m_k": {"100 K": 0.359, "150 K": 0.519, "200 K": 0.646, "250 K": 0.742, "300 K": 0.814, "400 K": 0.906, "500 K": 0.959, "600 K": 0.991}}, "dielectric_response": {"method": "Perturbation theory in r²SCAN+rVV10 by our DFT code, on a shifted 2×2×2 mesh, with the ions' part from the harmonic modes at Γ. One soft mode can dominate that part in a cell.", "known_error": "These weren't themselves checked against measurements. In 356 oxide cells both constants were a median 2% above those of a method in VASP, whose static constant erred by about 25% against measured oxides. That one was 1.6 to 1.8 times too high for five of nine films with much La or Zr, and only 0.4 to 0.6 of the four highest measured constants, those of Nb₂O₅, SrTa₂O₆, LaLuO₃ and a bismuth borate.", "electronic_dielectric_constant": 3.81, "static_dielectric_constant": 14.0, "mean_born_charges_e": {"Al": 3.0, "Hf": 4.73, "O": -2.28, "Zr": 4.95}}, "run_times": ["r²SCAN+rVV10 relaxation, perturbation theory with a field and Allen–Feldman sums in our DFT code (99 atoms): 781 s on 16 vCPUs (AMD EPYC)."]}